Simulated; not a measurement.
{"formula": "Na2AgRhF8", "space_group": "Cmmm", "property": "Bader charges", "method": {"name": "r²SCAN, with Bader's analysis of the density", "program": "our DFT code", "known_error": "In our tests on over 100 crystals, our DFT code's and VASP's mean charges of an element differed by 0.01 e in the median, and by about 0.3 e at most, in perchlorates, where our DFT code's match a calculation with all the electrons."}, "notes": ["Sites are numbered by element in the order of the structure's list, and are given only where an element's atoms differ by 0.05 e or more.", "A Bader charge is not an oxidation state: in a salt it's usually smaller, and in an alloy it also counts how the atoms share the space.", "Our own script averages the atoms' charges, and gives any maximum of the density on a bond between two like atoms of a non-metal or metalloid to those atoms.", "The remaining notes are on the crystal's structure and ground state.", "r²SCAN can choose the wrong magnetic order, or give one to a crystal that really has none."], "caution": "The crystal's structure or ground state is in some doubt; see the notes after the results.", "values": {"mean_charges_e": {"Na": 0.91, "Ag": 1.25, "Rh": 2.05, "F": -0.64}, "charges_of_unlike_sites_e": {"F1": -0.71, "F2": -0.61, "F3": -0.62}, "mean_basin_volumes_Å3": {"Na": 8.1, "Ag": 17.0, "Rh": 10.5, "F": 15.6}}, "structure": {"cell": {"a": 6.82, "b": 7.12, "c": 6.929}, "sites": [["Na", "4k", 0, 0, 0.2483], ["Ag", "2b", 0.5, 0, 0], ["Rh", "2c", 0.5, 0, 0.5], ["F", "4g", 0.2058, 0, 0], ["F", "4h", 0.2221, 0, 0.5], ["F", "8n", 0, 0.3188, 0.2935]], "relaxed_in": "r²SCAN", "starting_structure": "a calculated one from the Alexandria database"}, "ground_state": {"method": "r²SCAN", "program": "our DFT code", "energy_above_hull_meV_per_atom": 19, "magnetic_order": "antiferromagnetic"}, "notes_on_the_results": {"notes": ["The remaining notes are on the crystal's structure and ground state.", "Without a U, the gap in r²SCAN of a compound with moments on an open d shell can be several times too narrow.", "The ground state leaves out spin–orbit coupling, which is strong on Rh, and can change or remove the moments, and with them the order and any gap."]}, "run_times": {"this_property": ["Our DFT code, r²SCAN single point with Bader charges (24 atoms, 256 k-points, spin-polarised): 83 s on 16 vCPUs (Intel Xeon)."]}}